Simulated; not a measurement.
{"film": "amorphous SnO₂", "guest": "Cr", "method": "Plane-wave PAW DFT in our DFT code, at Γ, in fixed periodic cells with one added atom of the guest. Many starts were proposed by a learned potential, and r²SCAN found every structure here, with a cutoff of 330 eV, coarse grids and a held total spin. Energies are single points at those structures, with a free spin and the program's search for lower electronic states, in r²SCAN, r²SCAN+rVV10 and PBEsol at 570 eV, and in HSE06 and DD-PBE0 at 510 eV. (The cutoffs are smooth, and the program's warnings quote their upper ends, 10% higher.) Another method may prefer another site, spin or path than r²SCAN's. DD-PBE0 is PBE0 with 1/ε∞ of exact exchange, here 0.23. A full shell with a wide gap was tested for a magnetic state only in r²SCAN. There is no spin–orbit coupling, and no thermal or zero-point term. A cell's highest filled and lowest empty Kohn–Sham levels are given where they lie at the guest, shifted for its images, which can put them outside the gap.", "cells": "The film is modelled by 6 periodic cells, with no surface, which were chosen from 8 for a low energy and a wide gap. First the learned potential PET-MAD-S 1.6 quenched them from the melt at a median rate of about 60 K/ps, with springs to keep hot anions from pairing. r²SCAN, in an earlier build of our DFT code, then aged each by keeping whichever of over 100 local disturbances lowered it, and r²SCAN+rVV10 relaxed it to zero stress. This record uses 2 of them.", "check_against_measurements": "We found no measured energy of solution or charge level to check these against. Ten ions' bonds in silica, two silicate glasses and As₂Se₃ were a mean of 3.7% from those in X-ray absorption, and mostly too long, which missed our mark of 3%. The measured ions have compensating charges nearby, which these lack, and six are in a glass of another composition.", "known_errors": "Cells scatter by a median 0.14 eV, and in 10 trials another seed's first search moved the stablest energy by a mean of 0.15 eV (each about 6% of a typical one), and at worst by 0.65 eV. In cells four times as large, 9 energies at charge +1 moved by a mean of 0.02 eV (about 1%), 16 at +2 by 0.10 eV (2%), and 10 at higher charges by 0.25 eV (5%), and at worst by 0.53 eV. About a tenth of charged sites have a potential that is centred away from the guest, and can be further off. VASP's r²SCAN, at the same structures, differed from 21 energies of solution by a mean of 0.04 eV (1.5%). A search twice as hard found a site over 0.1 eV lower for 16 of 81 charges, and ended that much higher for 3. Real films have rarer and deeper sites, and other defects, than a few small cells do, and their density may differ.", "film_alone": {"atoms_in_a_cell": {"O": 70, "Sn": 35}, "density_g_per_cm3": 6.86, "r²SCAN_permittivity_at_Γ_as_a_median_of_three_cells": {"static": 14.66, "optical": 4.26}, "gap_at_Γ_eV": {"r²SCAN": 1.22, "r²SCAN+rVV10": 1.19, "PBEsol": 0.62, "HSE06": 2.26, "DD-PBE0": 2.8}}, "definitions": "An energy of solution is that of moving one atom from its own crystal (antiferromagnetic bcc Cr, relaxed in each semilocal method on a dense mesh), or from the vacuum, to the lowest site found in a cell. Any electrons go to or from the middle of that method's gap. A real contact sets another Fermi level, and each eV higher adds the charge × 1 eV, so a negative energy needn't mean that the metal dissolves. A charge is the whole cell's, and needn't be the guest's oxidation state. Its images are corrected by Kumagai and Oba's scheme. Charges from 0 to +4 were tried. A learned potential relaxed over 100 starts in a cell, in its voids and its bonds, and at each charge r²SCAN relaxed the lowest few and some others. The guest replaces no atom, so a slow reaction with the film could end lower. A charge has values only if r²SCAN leaves no loose electron, hole or spin in the film in at least half of the cells, though the film's own bonds may take up or give a pair of electrons. A level under 0 or over the gap lies in a band. Two of the film's atoms count as bonded up to 0.33 Å over their covalent radii's sum, unless both are Si, Ge, B or P and they share two or more N, O or C neighbours. A bond is listed as broken or made only if their distance also changes by over 0.5 Å, and a metal's contacts with metals, Si or Ge aren't listed.", "references'_moments_μB": {"the_free_atom": 6.0, "an_atom_of_its_crystal": {"r²SCAN": 2.4, "r²SCAN+rVV10": 2.4, "PBEsol": 0.0}}, "methods_agree_on": {"the_sign_from_its_crystal": true, "the_sign_from_the_free_atom": true}, "doubts": ["Some of these results are doubtful; see the notes after them."], "notes_on_the_results": {"doubts": ["At charge +3 in cell 1, in r²SCAN, r²SCAN+rVV10, PBEsol, HSE06 and DD-PBE0, an electron lies in the film, away from the guest.", "At charge +3 in cell 1, the state in PBEsol has a moment of about 1 μB, but the structure was found with 3.", "At charge +3 in cell 1, the program questions the state or energy in PBEsol (changed_orbitals).", "At charge +3 in cell 1, the program questions the state or energy in HSE06 and DD-PBE0 (gap_may_close).", "At charge +3 in cell 2, the program questions the state or energy in PBEsol (changed_orbitals).", "At charge +3, the cells' sites rank quite differently in PBEsol, HSE06 and DD-PBE0 than in r²SCAN, so the mean there is probably too high, and its levels unsure.", "At charge +4 in cell 1, the program questions the state or energy in PBEsol (changed_orbitals).", "At charge +4 in cell 2, in r²SCAN, r²SCAN+rVV10, PBEsol, HSE06 and DD-PBE0, an electron lies in the film, away from the guest.", "At charge +4 in cell 2, the state in r²SCAN, r²SCAN+rVV10, PBEsol, HSE06 and DD-PBE0 has a moment of about 0 μB, but the structure was found with 2.", "At charge +4 in cell 2, the program questions the state or energy in HSE06 and DD-PBE0 (gap_may_close).", "At charge +4, the cells' sites rank quite differently in PBEsol than in r²SCAN, so the mean there is probably too high, and its levels unsure."]}, "run_times": ["the guest's starting places, by geometry alone, 2 runs: 6 to 7 s each on 4 vCPUs (AMD EPYC 9755).", "relaxations with a learned potential, and not DFT, 20 runs (106 atoms): 5 to 24 s each on one shared H100.", "relaxations at each charge, in r²SCAN at the searches' cutoff, in our DFT code, 2 runs (106 atoms): 125 to 167 s each on one H100.", "single points in r²SCAN, then r²SCAN+rVV10, then PBEsol, with the search for lower states, in our DFT code, 6 runs (105 to 106 atoms): 126 to 373 s each on 8 vCPUs (AMD EPYC, AMD EPYC 9755).", "single points in HSE06, then DD-PBE0, with the search for lower states, in our DFT code, 2 runs (105 atoms): 25 to 34 s each on one H200.", "relaxations at each charge, in r²SCAN at the searches' cutoff, in our DFT code (106 atoms): 214 s on 4 vCPUs (AMD EPYC 9755).", "single points in HSE06, then DD-PBE0, with the search for lower states, in our DFT code, 4 runs (106 atoms): 28 to 44 s each on one H100.", "relaxations of the film with the guest taken out, in r²SCAN at the searches' cutoff, in our DFT code, 2 runs (105 atoms): 214 to 378 s each on 4 vCPUs (AMD EPYC 9755).", "single points in r²SCAN, with the search for lower states, in our DFT code, 2 runs (105 atoms): 68 to 147 s each on 8 vCPUs (AMD EPYC 9755).", "the free atom in r²SCAN, in our DFT code (1 atoms): 26 s on 8 vCPUs (AMD EPYC).", "the free atom in r²SCAN+rVV10, in our DFT code (1 atoms): 35 s on 8 vCPUs (AMD EPYC).", "the free atom in PBEsol, in our DFT code (1 atoms): 19 s on 8 vCPUs (AMD EPYC).", "the free atom in HSE06, in our DFT code (1 atoms): 29 s on 8 vCPUs (AMD EPYC).", "the free atom in DD-PBE0, in our DFT code (1 atoms): 36 s on 8 vCPUs (AMD EPYC 9755).", "the guest's own crystal, relaxed in r²SCAN, in our DFT code (2 atoms): 11 s on 8 vCPUs (AMD EPYC).", "the guest's own crystal, relaxed in r²SCAN+rVV10, in our DFT code (2 atoms): 11 s on 8 vCPUs (AMD EPYC).", "the guest's own crystal, relaxed in PBEsol, in our DFT code (2 atoms): 16 s on 8 vCPUs (AMD EPYC)."]}